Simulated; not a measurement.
{"formula": "CrMnRuSi", "space_group": "I-4m2", "property": "Bader charges", "method": {"name": "r²SCAN, with Bader's analysis of the density", "program": "our DFT code", "known_error": "In our tests on over 100 crystals, our DFT code's and VASP's mean charges of an element differed by 0.01 e in the median, and by about 0.3 e at most, in perchlorates, where our DFT code's match a calculation with all the electrons."}, "notes": ["A Bader charge is not an oxidation state: in a salt it's usually smaller, and in an alloy it also counts how the atoms share the space.", "Our own script averages the atoms' charges, and gives any maximum of the density on a bond between two like atoms of a non-metal or metalloid to those atoms.", "Electrons between the atoms, as in an electride, count as an atom's unless the density has a maximum there.", "The remaining notes are on the crystal's structure and ground state.", "r²SCAN puts the magnetic metals Cr, Fe and Co too low in energy beside many of their compounds, so one that has been made can seem unstable, most of all where that element is among its competing phases.", "r²SCAN can give a metal moments that are too large, or that the real one lacks, and can choose the wrong order."], "structure": {"cell": {"a": 3.719, "c": 7.516}, "sites": [["Cr", "2a", 0, 0, 0], ["Mn", "2c", 0, 0.5, 0.25], ["Ru", "2d", 0, 0.5, 0.75], ["Si", "2b", 0, 0, 0.5]], "relaxed_in": "r²SCAN", "starting_structure": "a calculated one from the Open Quantum Materials Database"}, "values": {"mean_charges_e": {"Cr": 0.69, "Mn": 0.49, "Ru": -0.83, "Si": -0.35}, "mean_basin_volumes_Å3": {"Cr": 10.3, "Mn": 10.7, "Ru": 16.7, "Si": 14.2}}, "ground_state": {"method": "r²SCAN", "program": "our DFT code", "energy_above_hull_meV_per_atom": 101, "magnetic_order": "ferrimagnetic"}, "notes_on_the_results": {"notes": ["The remaining notes are on the crystal's structure and ground state.", "The crystal's relaxation began in space group F-43m with 4 atoms in the primitive cell, and didn't keep that symmetry."]}, "run_times": {"this_property": ["Our DFT code, r²SCAN single point with Bader charges (4 atoms, 1,944 k-points, spin-polarised): 1.9 min on 4 vCPUs (Intel Xeon)."]}}